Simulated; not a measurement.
{"formula": "CuZn2TeO6", "space_group": "P2_1/c", "property": "effective masses", "method": {"name": "r²SCAN without spin–orbit coupling or phonons, as the bare bands' conductivity masses, averaged over each edge's carriers at 300 K", "program": "The DFT code and BoltzTraP2 26.3.1", "known_error": "We have no test on magnets or on bands as narrow as its electrons' and holes', whose masses depend strongly on the functional, and whose real carriers often hop as small polarons."}, "notes": ["A carrier's mass is the harmonic mean over directions.", "The distance to the next band is the least at one k-point, among the states within 0.1 eV of the edge.", "The moments are held in their order, which a real crystal may have lost at 300 K. Another order, even of nearly the same energy, can halve or double a heavy mass.", "Values are capped at 50 mₑ. A heavier mass is only rough, and the interpolation's noise can make it far too light.", "The remaining notes are on the crystal's structure and ground state.", "r²SCAN can choose the wrong magnetic order, or give one to a crystal that really has none."], "caution": "Some of these results are doubtful; see the notes after them.", "values": {"electron_mass_mₑ": 11, "electron_masses_by_direction_mₑ": {"along b": 6.4, "at 11° from a": 11, "at 11° from the normal to the ab plane": "over 50"}, "electron_density_of_states_mass_mₑ": 13, "effective_density_of_conduction_states_at_300_K_per_cm3": 1.1e+21, "distance_to_the_next_conduction_band_of_its_spin_eV": 0.0, "hole_mass_mₑ": 6.5, "hole_masses_by_direction_mₑ": {"along b": 4.4, "at 9° from a": 5.4, "at 9° from the normal to the ab plane": 22}, "hole_density_of_states_mass_mₑ": 8.5, "effective_density_of_valence_states_at_300_K_per_cm3": 6.2e+20, "distance_to_the_next_valence_band_of_its_spin_eV": 0.0}, "structure": {"cell": {"a": 4.964, "b": 5.069, "c": 9.835, "beta": 120.05}, "sites": [["Cu", "2a", 0, 0, 0], ["Zn", "4e", 0.252, 0.0357, 0.7349], ["Te", "2d", 0.5, 0, 0.5], ["O", "4e", 0.1561, 0.1138, 0.3031], ["O", "4e", 0.2362, 0.6925, 0.0542], ["O", "4e", 0.4185, 0.2059, 0.1053]], "relaxed_in": "r²SCAN", "starting_structure": "a calculated one from the Alexandria database"}, "ground_state": {"method": "r²SCAN", "program": "dft", "energy_above_hull_meV_per_atom": 33, "magnetic_order": "antiferromagnetic"}, "notes_on_the_results": {"notes": ["Electrons: 6.36 mₑ along b, 10.6 at 11° from a and 66 at 11° from the normal to the ab plane, with a harmonic mean of 11.2. Their density-of-states mass, with all bands and valleys, is 12.7 mₑ. At the edge's own wavevector, the next band of its spin lies 0.04 eV higher. Among the states within 0.1 eV of the edge, that vertical distance falls to zero.", "The gap of these bands, 1.61 eV, is well under HSE06's, 3.34, but HSE06 can overstate the gaps of such compounds, so either may be the nearer.", "The magnetic cell is twice as large as the crystal's primitive cell. That folds the bands, so the next band can be the same one, brought from another wavevector.", "The remaining notes are on the crystal's structure and ground state.", "Without a U, the gap in r²SCAN of a compound with moments on an open d shell can be several times too narrow."]}, "run_times": {"this_property": ["r²SCAN single point with band energies, 8 runs (40 atoms, 96 k-points, spin-polarised): from 55 s (bands at 2 k-points) to 5.3 min (bands at 246 k-points) on 16 vCPUs (AMD EPYC), summing to 23 min.", "BoltzTraP2, band interpolation and Boltzmann transport (40 atoms, 20 bands, 280 irreducible k-points): 4 s on 4 vCPUs (AMD EPYC).", "Together these used 6.2 vCPU-hours."]}}